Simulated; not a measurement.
{"formula": "Ac2RhSi3", "space_group": "Fmmm", "property": "optical response and colour of a metal", "method": {"name": "r²SCAN", "program": "dft", "known_error": "In our tests on 21 metals, its reflectance near 633 nm missed the measured one by 4 percentage points in the median, but by 19 to 28 in copper, TiN and AuAl₂, and in an earlier test by 38 in VN."}, "notes": ["The spectrum is that of independent particles, without local fields or spin–orbit coupling. The free electrons' damping isn't calculated, but taken as 0.1 eV. The transitions between bands are smeared by 0.1 eV, and their lifetimes, which would smooth peaks and dips, are left out.", "A reflectance is a flat surface's at normal incidence, and the colour is that of its mirror reflection in daylight. They and ε are means over polarisations. The film is free-standing and has that mean ε, and the sunlight is AM1.5G. The sphere is far smaller than the wavelength, and a value for a range is a mean over photon energy.", "The lowest plasmon is taken as the first energy at which ε₁ rises through zero with an ε₂ under 2, or under 5 if that zero is sharp. The strongest peak of energy loss can lie far higher. Over 8 eV ε₁ often grazes zero, so the plasmon can be many eV wide, and another zero could have counted. Its energy hasn't been tested against measurement."], "caution": "The crystal's structure or ground state is in some doubt; see the notes after the results.", "values": {"unscreened_plasma_energy_of_free_electrons_eV": 2.0, "least_unscreened_plasma_energy_over_polarisations_eV": 1.73, "polarisation_of_plasmon_and_onset": "along b", "lowest_plasmon_eV": 13.56, "interband_onset_eV": null, "reflectance_percent": {"450 nm": 45, "550 nm": 48, "633 nm": 46, "650 nm": 45}, "permittivity_at_633_nm": {"ε1": 11, "ε2": 18}, "interband_ε2": {"0.5 eV": 46, "0.75 eV": 31, "1 eV": 23, "1.25 eV": 16, "1.5 eV": 15, "2 eV": 18, "3 eV": 16, "5 eV": 8.8}, "colour_CIELAB": {"L*": 75, "a*": -2, "b*": 2, "C*": 3}, "sunlight_absorbed_by_an_opaque_piece_percent": 52, "daylight_through_a_10_nm_film_percent": 24, "width_of_hyperbolic_range_eV": 0.0, "absorption_of_a_small_sphere_in_water_um2_per_um3": {"400 to 700 nm": 12, "700 to 1350 nm": 6.0}, "mean_interband_ε2_from_800_to_2500_nm": 25}, "structure": {"cell": {"a": 8.457, "b": 9.13, "c": 14.605}, "sites": [["Ac", "8f", 0.25, 0.25, 0.25], ["Ac", "8h", 0, 0.2468, 0], ["Rh", "8i", 0, 0, 0.1665], ["Si", "8i", 0, 0, 0.333], ["Si", "16n", 0.2496, 0, 0.4163]], "relaxed_in": "r²SCAN", "starting_structure": "a calculated one from the Alexandria database"}, "ground_state": {"method": "r²SCAN", "program": "dft", "energy_above_hull_meV_per_atom": 7, "magnetic_order": "none"}, "notes_on_the_results": {"notes": ["The free electrons' plasma energy is 2.00 eV (1.9 along a, 2.3 along b and 1.7 along c). The plasmon is given for light polarised along b, where the crystal conducts best. That polarisation's ε₁ first rises through zero at 1.09 eV, but with an ε₂ of 12 that is too damped to count as a plasmon. The lowest zero that is sharp, or has little loss, is the plasmon at 13.56 eV.", "Up to 8 eV, the mean ε₂ of the transitions between bands has a local peak of 18 at 2.2 eV. For light polarised along b, the ε₂ of the transitions between bands is already over 1 at 0.3 eV, the lowest energy that is looked at, so no onset is given. A clear window, in which it stays under 1 just above the plasmon, is looked for only where the plasmon lies under 5 eV.", "At 633 nm, by axis, ε is 8.3 + 23i along a, 12 + 11i along b and 12 + 20i along c. Depending on the polarisation, it reflects 52% along a, 39% along b and 49% along c, a contrast of 12 points by the unrounded values.", "The absorption of a small sphere of it in water has no strong, clear peak between 0.5 and 5 eV, but rises to 50 μm² per μm³ by 5 eV. The sphere's plasmon needs ε₁ near −3.5 and a small ε₂.", "From 3.08 eV to 5.87 eV, ε₁ is negative for one polarisation and positive for another, and that is the widest of several such stretches. But to count as hyperbolic it has to be larger in size than ε₂ in both, and no such range is 0.05 eV wide. Within that stretch it comes nearest at 3.96 eV, where ε is −2.7 + 11i along a, 3.3 + 9.0i along b and −3.4 + 9.9i along c.", "The remaining notes are on the crystal's structure and ground state.", "The crystal lies 7 meV per atom above another structure of this formula, one built by analogy in space group P6/mmm."]}, "run_times": {"this_property": ["r²SCAN single point with independent-particle optics (12 atoms, 200 k-points, 137 empty bands, k·p interpolation between the k-points): 92 min on 4 vCPUs (Intel Xeon)."]}}